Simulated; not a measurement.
{"formula": "HfAgAu6", "space_group": "C2/m", "property": "optical response and colour of a metal", "method": {"name": "r²SCAN", "program": "dft", "known_error": "In our tests on 21 metals, its reflectance near 633 nm missed the measured one by 4 percentage points in the median, but by 19 to 28 in copper, TiN and AuAl₂, and in an earlier test by 38 in VN."}, "notes": ["The spectrum is that of independent particles, without local fields or spin–orbit coupling. The free electrons' damping isn't calculated, but taken as 0.1 eV. The transitions between bands are smeared by 0.1 eV, and their lifetimes, which would smooth peaks and dips, are left out.", "A reflectance is a flat surface's at normal incidence, and the colour is that of its mirror reflection in daylight. They and ε are means over polarisations. The film is free-standing and has that mean ε, and the sunlight is AM1.5G. The sphere is far smaller than the wavelength, and a value for a range is a mean over photon energy.", "r²SCAN puts the filled d bands of Au too high, so any transitions from them begin too low, in a true metal by some tenths of an eV.", "The lowest plasmon is taken as the first energy at which ε₁ rises through zero with an ε₂ under 2, or under 5 if that zero is sharp."], "structure": {"cell": {"a": 9.197, "b": 4.143, "c": 8.408, "beta": 117.57}, "sites": [["Hf", "2a", 0, 0, 0], ["Ag", "2c", 0, 0, 0.5], ["Au", "4i", 0.2479, 0, 0.3726], ["Au", "4i", 0.25, 0, 0.8768], ["Au", "4i", 0.4966, 0, 0.7521]], "relaxed_in": "r²SCAN", "starting_structure": "a calculated one from the Alexandria database"}, "values": {"unscreened_plasma_energy_of_free_electrons_eV": 4.83, "least_unscreened_plasma_energy_over_polarisations_eV": 4.45, "polarisation_of_plasmon_and_onset": "in the direction in which the crystal conducts best", "lowest_plasmon_eV": null, "interband_onset_eV": null, "reflectance_percent": {"450 nm": 52, "550 nm": 52, "633 nm": 56, "650 nm": 56}, "permittivity_at_633_nm": {"ε1": -2.5, "ε2": 18}, "interband_ε2": {"0.5 eV": 65, "0.75 eV": 45, "1 eV": 32, "1.25 eV": 33, "1.5 eV": 24, "2 eV": 17, "3 eV": 15, "5 eV": 7.1}, "plasmonic_quality_−ε1/ε2_at_633_nm": 0.14, "colour_CIELAB": {"L*": 78, "a*": 1, "b*": 1, "C*": 1}, "sunlight_absorbed_by_an_opaque_piece_percent": 39, "daylight_through_a_10_nm_film_percent": 25, "width_of_hyperbolic_range_eV": 0.0, "absorption_of_a_small_sphere_in_water_um2_per_um3": {"400 to 700 nm": 16, "700 to 1350 nm": 5.2}, "mean_interband_ε2_from_800_to_2500_nm": 38}, "ground_state": {"method": "r²SCAN", "program": "dft", "energy_above_hull_meV_per_atom": 26, "magnetic_order": "none"}, "notes_on_the_results": {"notes": ["The free electrons' plasma energy is 4.83 eV (5.2 at 3° from a, 4.9 along b and 4.5 nearly perpendicular to the ab plane). The plasmon is given for light polarised in the direction in which the crystal conducts best. That polarisation's ε₁ first rises through zero at 1.59 eV, but with an ε₂ of 20 that is too damped to count as a plasmon. That polarisation has no plasmon up to 23 eV.", "For light polarised in the direction in which the crystal conducts best, the ε₂ of the transitions between bands is already over 1 at 0.3 eV, the lowest energy that is looked at, so no onset is given.", "At 633 nm, by axis, ε is −9.0 + 17i along b, −1.8 + 17i at 43° from c and 3.2 + 18i at 15° from a. Depending on the polarisation, the reflectance runs from 50 to 63%, a contrast of 14 points by the unrounded values.", "The absorption of a small sphere of it in water has no strong, clear peak between 0.5 and 5 eV, but rises to 67 μm² per μm³ by 5 eV. The sphere's plasmon needs ε₁ near −3.5 and a small ε₂.", "From 1.58 eV to 2.47 eV, ε₁ is negative for one polarisation and positive for another. But to count as hyperbolic it has to be larger in size than ε₂ in both, and no such range is 0.05 eV wide. Within that stretch it comes nearest at 2.08 eV, where ε is −7.2 + 15i along b and 4.7 + 19i at 12° from a."]}, "run_times": {"this_property": ["r²SCAN single point with independent-particle optics (8 atoms, 450 k-points, 129 bands, k·p interpolation between the k-points): 2.0 min on 4 vCPUs (AMD EPYC)."]}}